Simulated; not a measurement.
{"formula": "Ni5Zn2Ge", "space_group": "I4/mmm", "property": "relaxed structure and formation energy", "method": {"name": "r²SCAN", "program": "dft", "known_error": "On alloys and other crystals with few anions or none in our tests, it missed measured formation enthalpies by 0.05 eV per atom and volumes by 1.5% on average. Its competing phases and elements may have used one too. Put on one zero, their energies agreed within 0.13 meV per atom in nine of ten, but about one magnetic run in fifty ended in another state."}, "notes": ["A learned potential took the relaxation's first steps, and DFT finished it. No distortion of lower symmetry was looked for, except any that an order of spins or orbitals brings, so the crystal may be unstable against one.", "The hull is built from a list of measured and predicted phases of these elements, in the same method. Most of those were relaxed by a learned potential and then loosely by DFT, which in a few left the potential's cell as it was.", "In our tests the cohesive energies of 22 transition metals missed by 0.4 eV per atom on average, and a compound carries its elements' errors in proportion.", "The states at the Fermi level are averaged over about 0.1 eV.", "A label such as Ni1 counts that element's sites, in the structure's order.", "The formation energy is relative to ferromagnetic fcc Ni, hcp Zn and diamond Ge.", "Our list of phases has no other structure of this formula, so none was compared."], "values": {"formation_energy_eV_per_atom": -0.214, "energy_above_hull_meV_per_atom": 35, "cohesive_energy_eV_per_atom": 3.97, "band_gap_eV": 0.0, "states_at_fermi_level_per_eV_per_atom": 0.53, "unenhanced_sommerfeld_coefficient_mJ_per_K2_per_mol_of_atoms": 1.25, "density_g_per_cm3": 9.11, "volume_Å3_per_atom": 11.32, "magnetic_order": "none", "dimensions_of_bonding": 3, "is_polar": false, "nearest_neighbours_Å": {"Ni–Ge": 2.46, "Ni–Ni": 2.46, "Ni–Zn": 2.48}, "neighbours": {"Ni1": "8 Ni at 2.46 Å and 4 Ge at 2.61 Å [cuboctahedron]", "Ni2": "6 Ni (2 at 2.46 and 4 at 2.61 Å), 2 Ge at 2.46 Å and 4 Zn (2 at 2.48 and 2 at 2.53 Å) [cuboctahedron]", "Zn": "8 Ni (4 at 2.48 and 4 at 2.53 Å) and 4 Zn at 2.61 Å [cuboctahedron]", "Ge": "12 Ni (8 at 2.46 and 4 at 2.61 Å) [cuboctahedron]"}, "shortest_distances_of_other_pairs_Å": {"Zn–Ge": 3.37, "Ge–Ge": 3.69}, "lowest_mixture_of_other_formulas": [{"formula": "Ni3Ge", "space_group": "Pm-3m", "share_of_atoms": 0.5, "formation_energy_eV_per_atom": -0.244, "structure_is_from": "the Materials Project"}, {"formula": "NiZn", "space_group": "P4/mmm", "share_of_atoms": 0.5, "formation_energy_eV_per_atom": -0.254, "structure_is_from": "the Materials Project"}], "energy_above_that_mixture_meV_per_atom": 35}, "structure": {"cell": {"a": 3.687, "c": 13.321}, "sites": [["Ni", "2a", 0, 0, 0], ["Ni", "8g", 0, 0.5, 0.1223], ["Zn", "4e", 0, 0, 0.2473], ["Ge", "2b", 0, 0, 0.5]], "relaxed_in": "r²SCAN", "before_relaxation": {"source": "a calculated one from the Alexandria database", "space_group": "I4/mmm", "cell": {"a": 3.733, "c": 13.54}, "sites": [["Ni", "2a", 0, 0, 0], ["Ni", "8g", 0, 0.5, 0.122], ["Zn", "4e", 0, 0, 0.2472], ["Ge", "2b", 0, 0, 0.5]]}}, "notes_on_the_results": {"notes": ["The relaxed crystal is itself among the listed phases, one from Alexandria.", "No lower state came from starting with parallel or opposed spins."]}, "run_times": {"relaxation_and_ground_state": ["The learned potential PET-OMat, first guess at the structure, which DFT may not use (8 atoms): 10 s on 4 vCPUs (AMD EPYC).", "r²SCAN single point, 9 runs: from 5 s (8 atoms, 392 k-points, light settings) to 30 s (16 atoms, 196 k-points, spin-polarised, light settings) on 4 vCPUs (AMD EPYC), summing to 1.8 min.", "r²SCAN single point, 2 runs (16 atoms, spin-polarised, light settings): 16 s (200 k-points) and 28 s (288 k-points) on 16 vCPUs (AMD EPYC).", "r²SCAN relaxation (8 atoms, 400 k-points, 6 steps): 14 s on 4 vCPUs (AMD EPYC).", "r²SCAN single point with band energies (8 atoms, 512 k-points, bands at 223 k-points): 14 s on 4 vCPUs (AMD EPYC).", "Together these used 21 vCPU-minutes."]}}